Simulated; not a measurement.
{"formula": "ZnSiN2", "space_group": "Pna2_1", "property": "the band gap as a Kohn–Sham gap plus an explicit derivative discontinuity", "method": {"name": "the GLLB-SC potential, starting from the crystal as relaxed in r²SCAN", "program": "GPAW 26.7.0", "run_in": "GLLB-SC", "in_general": "Kuisma and colleagues' potential (2010) models exact exchange, and jumps when an electron is added. It runs self-consistently on the ground state's structure, in any antiferromagnetic order, without spin–orbit coupling. Against measured gaps (Tran and Blaha's list, 2017), at measured cells, ours err by 0.35 eV without bias for 29 common s–p semiconductors. They average 0.8 eV too high for 19 wide-gap insulators, and 0.9 too low for four copper(I) compounds. GPAW gives the levels and the discontinuity, and our own scripts find the band edges. Any check in JDFTx uses pseudopotentials from an atomic solver of our own, since it can't read GPAW's files."}, "structure": {"cell": {"a": 5.235, "b": 6.254, "c": 5.022}, "sites": [["Zn", "4a", 0.0836, 0.1245, 0], ["Si", "4a", 0.0727, 0.6251, 0.001], ["N", "4a", 0.0555, 0.5988, 0.3469], ["N", "4a", 0.1077, 0.1519, 0.4055]], "relaxed_in": "r²SCAN", "starting_structure": "a calculated one from the Materials Project"}, "values": {"band_gap_in_GLLB-SC_in_eV": 5.25, "excess_of_the_least_direct_gap_over_the_band_gap_in_GLLB-SC_in_eV": 0.2}, "notes_on_the_results": {"notes": ["Band gap in GLLB-SC, by GPAW, on the structure that r²SCAN gave: 5.25 eV, indirect, from the zone-boundary point k = (0, 0.5, 0.5) to Γ. The least direct gap is 5.45 eV, at Γ. Here k is in the reciprocal axes of the conventional cell.", "The Kohn–Sham levels lie 3.74 eV apart, and the derivative discontinuity raises the empty ones by 1.51 eV.", "Band gap in r²SCAN itself, by our DFT code in the ground state: 3.87 eV, indirect, from the zone-boundary point k = (0, 0.5, 0.5) to Γ."]}, "run_times": {"this_calculation": ["GPAW, GLLB-SC ground state and band-edge search (16 atoms, 72 k-points): 2.9 min on 16 vCPUs (AMD EPYC)."]}}